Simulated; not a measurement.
{"material": "Cd(0001) on ZrO₂(111) (baddeleyite structure)", "family": "metal films on oxides and halides", "design": {"metal": "Cd(0001)", "substrate": "ZrO2(111)"}, "interface": "Cd(0001) on ZrO₂(111) (baddeleyite structure)", "metal_structure": "hcp", "model": "A clean film on a clean face, at 0 K. It is strained to a common cell with at least six of its atoms to a layer, and never to a smaller one or a multiple of that, even where the two lattices match, so it usually meets the face at many different sites. The work of adhesion is the work to part them, or twice the metal's surface energy if that is less. The contact angle follows from it by the Young–Dupré equation.", "method": "r²SCAN+rVV10 with PAW at 450 eV, in the DFT code. The learned potential PET-MAD searched for the face's reconstruction and the film's placing, and DFT relaxed the lowest that it found, with the ceramic's lower half held and the film's outer layers rigid. There is no dipole correction. Each material's crystal and surface energy, and an insulator's band edges, were calculated once beforehand, and aren't among this design's timed runs.", "check_against_measurements": {"summary": "The work of adhesion was compared with published wetting, mostly read at second hand (Harding 1970, Ogino 1973, Li 1992, Gladkikh 2015, and others). Nearly all is of liquid drops, whose works were divided by 0.78, the median ratio of the liquids' measured tensions to the calculated surface energies. On 46 pairs, changes were 0.73 J/m² off, against 0.84 for predicting none, but changes of substrate alone were no better than predicting none, and Fe, Co and Ni on silica came out about 1 J/m² too low. So the least change is supported only for a change of metal. A single contact angle, fitted to all pairs, does better, at 0.60. Pairs that reacted in the laboratory were left out, though some are allowed here, such as Ti on MgO. The angle was not scored, and the height and the barrier are unchecked. Three pairs that were found later, on Y₂O₃ and BaTiO₃, were missed by 0.4 to 0.6 J/m², and leave those figures nearly as they are. Only 16 of the listed crystals were compared, so the rest are unchecked, as are films of Sb, Bi and compounds.", "properties": {"work of adhesion": {"bar": "missed, with an error in a change of 0.73 J/m² where at most 0.45 was allowed, and 73% of signs right where 80% were needed", "least_change_taken_as_resolved": "0.8 J/m²"}}, "failed": {"a work of adhesion's change between two substrates": "an error in a change of 0.68 J/m², against a bar of 0.45 and 0.60 for predicting no change"}}, "known_limit": "The work to part is the strained film's, while the metal's surface energy is the unstrained one. The contact angle, the cap on the work of adhesion and any interface energy therefore mix the two, and may be biased where the strain changes the film's area by over 5%, as it does in this cell. The size of that bias wasn't calculated.", "work_of_adhesion_J_per_m2": 0.51, "work_to_part_J_per_m2": 0.51, "work_to_part_before_sides_relax_J_per_m2": 0.55, "work_to_part_by_PET_MAD_J_per_m2": 0.19, "contact_angle_degrees": 84, "metal_surface_energy_J_per_m2": 0.46, "ceramic_surface_energy_mean_of_both_faces_J_per_m2": 1.57, "first_layer_above_highest_ceramic_atom_angstrom": 2.32, "first_layer_to_nearest_ceramic_atom": {"Cd–O": {"least_angstrom": 2.37, "mean_angstrom": 3.02}, "Cd–Zr": {"least_angstrom": 3.49, "mean_angstrom": 3.75}}, "area_angstrom2": 148.3, "film_principal_strains": [0.0689, 0.0095], "angle_as_laid_between_film_shortest_in_plane_bond_and_face_shortest_repeat_degrees": 20.7, "k_mesh": [3, 2, 1], "electron_barrier_with_HSE06_edges_eV": 1.12, "ceramic_HSE06_gap_on_its_mesh_eV": 5.23, "barrier_range_over_the_middle_atoms_eV": 0.83, "barrier_definition": "The bulk's HSE06 conduction edge, lined up on the electrostatic potential at the slab's middle atoms, less the slab's r²SCAN+rVV10 Fermi level. The range is the span of those atoms' line-ups. That span is between single sites of a thin, relaxed slab, and isn't the mean's error. In 101 test designs the innermost atoms alone moved the mean by at most about 0.25 eV.", "bulk_HSE06_and_r2SCAN_edges_seconds_on_16_CPUs": 103, "structure_relaxed_by_PET_MAD": {"cell_angstrom": [[4.184, 6.743, 0.0], [-17.8, 6.743, 0.0], [0.0, 0.0, 29.709]], "elements": ["O", "O", "O", "O", "O", "O", "O", "O", "O", "O", "O", "O", "Zr", "Zr", "Zr", "Zr", "Zr", "Zr", "Zr", "Zr", "Zr", "Zr", "Zr", "Zr", "O", "O", "O", "O", "O", "O", "O", "O", "O", "O", "O", "O", "O", "O", "O", "O", "O", "O", "O", "O", "O", "O", "O", "O", "Zr", "Zr", "Zr", "Zr", "Zr", "Zr", "Zr", "Zr", "Zr", "Zr", "Zr", "Zr", "O", "O", "O", "O", "O", "O", "O", "O", "O", "O", "O", "O", "O", "O", "O", "O", "O", "O", "O", "O", "O", "O", "O", "O", "Zr", "Zr", "Zr", "Zr", "Zr", "Zr", "Zr", "Zr", "Zr", "Zr", "Zr", "Zr", "O", "O", "O", "O", "O", "O", "O", "O", "O", "O", "O", "O", "Cd", "Cd", "Cd", "Cd", "Cd", "Cd", "Cd", "Cd", "Cd", "Cd", "Cd", "Cd", "Cd", "Cd", "Cd", "Cd", "Cd", "Cd", "Cd", "Cd", "Cd", "Cd", "Cd", "Cd", "Cd", "Cd", "Cd", "Cd", "Cd", "Cd", "Cd", "Cd", "Cd", "Cd", "Cd", "Cd", "Cd", "Cd", "Cd", "Cd", "Cd", "Cd", "Cd", "Cd", "Cd", "Cd", "Cd", "Cd", "Cd", "Cd", "Cd", "Cd", "Cd", "Cd", "Cd", "Cd", "Cd", "Cd", "Cd", "Cd", "Cd", "Cd", "Cd", "Cd", "Cd", "Cd", "Cd", "Cd", "Cd", "Cd", "Cd", "Cd"], "positions_angstrom": [[-7.151, 10.31, 5.5], [-14.479, 10.31, 5.5], [-4.007, 3.567, 5.5], [-11.547, 9.646, 5.769], [-1.075, 2.902, 5.769], [-4.219, 9.646, 5.769], [-13.649, 5.459, 5.839], [1.007, 5.459, 5.839], [-6.321, 5.459, 5.839], [-12.974, 13.013, 6.024], [-2.502, 6.27, 6.024], [-9.83, 6.27, 6.024], [-11.669, 5.273, 6.437], [2.987, 5.273, 6.437], [-4.341, 5.273, 6.437], [-11.223, 11.625, 6.503], [-0.751, 4.881, 6.503], [-8.079, 4.881, 6.503], [-6.126, 9.055, 6.693], [-13.454, 9.055, 6.693], [-2.982, 2.312, 6.693], [-10.111, 8.342, 6.773], [0.361, 1.599, 6.773], [-2.783, 8.342, 6.773], [-4.689, 7.441, 7.093], [-12.017, 7.441, 7.093], [-1.545, 0.697, 7.093], [-8.041, 8.318, 7.156], [-15.37, 8.318, 7.156], [-0.713, 8.318, 7.156], [-10.03, 4.116, 7.619], [-13.174, 10.86, 7.619], [-2.702, 4.116, 7.619], [-10.164, 10.214, 7.751], [0.308, 3.471, 7.751], [-7.02, 3.471, 7.751], [-15.19, 5.826, 8.326], [-0.534, 5.826, 8.326], [-7.862, 5.826, 8.326], [-12.206, 5.175, 8.499], [2.45, 5.175, 8.499], [-4.878, 5.175, 8.499], [-10.042, 7.689, 8.73], [0.43, 0.945, 8.73], [-2.714, 7.689, 8.73], [-6.108, 8.602, 8.908], [-13.436, 8.602, 8.908], [-2.964, 1.859, 8.908], [-8.02, 7.625, 9.282], [-15.348, 7.625, 9.282], [-0.692, 7.625, 9.282], [-4.595, 7.146, 9.359], [-11.923, 7.146, 9.359], [2.733, 7.146, 9.359], [-9.901, 11.188, 9.516], [0.571, 4.445, 9.516], [-6.757, 4.445, 9.516], [-6.47, 10.704, 9.632], [-13.802, 10.706, 9.629], [-3.327, 3.963, 9.633], [-8.324, 9.722, 10.002], [-15.656, 9.723, 9.997], [-5.183, 2.977, 10.001], [-11.772, 10.651, 10.2], [-1.3, 3.907, 10.199], [-8.627, 3.909, 10.206], [-13.8, 6.408, 10.402], [0.86, 6.405, 10.394], [-6.474, 6.408, 10.404], [-10.84, 5.758, 10.593], [-13.968, 12.507, 10.579], [-3.504, 5.768, 10.585], [-4.308, 8.128, 11.166], [-11.623, 8.128, 11.161], [-1.188, 1.377, 11.162], [-8.653, 7.485, 11.296], [-15.981, 7.481, 11.286], [-1.32, 7.472, 11.29], [-6.445, 10.008, 11.803], [-13.773, 10.01, 11.795], [-3.298, 3.301, 11.789], [-9.769, 10.884, 11.832], [0.692, 4.141, 11.819], [-6.623, 4.145, 11.835], [-11.714, 9.988, 12.14], [-1.234, 3.23, 12.139], [-8.552, 3.234, 12.145], [-8.356, 9.292, 12.194], [-15.698, 9.294, 12.19], [-5.196, 2.536, 12.192], [-3.238, 6.71, 12.385], [-10.591, 6.707, 12.389], [4.072, 6.711, 12.38], [-14.345, 6.301, 12.44], [0.355, 6.288, 12.436], [-7.0, 6.281, 12.441], [-11.979, 12.059, 12.847], [-1.497, 5.327, 12.884], [-8.837, 5.315, 12.848], [-12.37, 6.19, 13.103], [2.319, 6.128, 13.071], [-5.015, 6.177, 13.111], [-10.254, 8.689, 13.181], [0.22, 1.945, 13.142], [-2.887, 8.681, 13.16], [-7.358, 7.981, 13.449], [-14.709, 8.0, 13.444], [0.05, 8.006, 13.402], [-6.289, 15.523, 15.735], [-8.583, 13.569, 15.883], [-11.027, 11.741, 16.11], [-9.213, 16.621, 16.141], [-11.6, 14.727, 15.852], [-14.027, 12.865, 16.162], [-12.237, 17.712, 16.124], [-14.66, 15.847, 16.085], [-17.037, 13.966, 15.967], [-15.245, 18.78, 15.7], [-17.653, 16.957, 16.15], [-20.049, 15.063, 15.889], [-18.228, 19.926, 15.806], [-20.595, 18.098, 16.143], [-22.932, 16.234, 16.164], [-21.126, 21.138, 15.848], [-23.5, 19.238, 16.146], [-8.088, 10.59, 16.212], [-9.9, 10.28, 18.775], [-8.063, 15.15, 18.722], [-10.456, 13.312, 18.729], [-12.832, 11.433, 18.799], [-11.043, 16.27, 18.746], [-13.446, 14.446, 18.763], [-15.841, 12.538, 18.772], [-14.054, 17.421, 18.752], [-16.454, 15.519, 18.765], [-18.826, 13.636, 18.644], [-16.979, 18.535, 18.73], [-19.392, 16.638, 18.78], [-21.744, 14.758, 18.725], [-19.923, 19.659, 18.742], [-22.331, 17.803, 18.813], [-24.709, 15.879, 18.77], [-22.916, 20.811, 18.728], [-7.51, 12.178, 18.791], [-6.309, 15.47, 21.424], [-8.693, 13.597, 21.424], [-11.076, 11.723, 21.424], [-9.276, 16.594, 21.424], [-11.659, 14.72, 21.424], [-14.043, 12.847, 21.424], [-12.242, 17.718, 21.424], [-14.626, 15.844, 21.424], [-17.01, 13.971, 21.424], [-15.209, 18.842, 21.424], [-17.593, 16.968, 21.424], [-19.976, 15.095, 21.424], [-18.176, 19.965, 21.424], [-20.559, 18.092, 21.424], [-22.943, 16.219, 21.424], [-21.142, 21.089, 21.424], [-23.526, 19.216, 21.424], [-8.11, 10.6, 21.424], [-9.893, 10.35, 24.209], [-8.092, 15.22, 24.209], [-10.476, 13.347, 24.209], [-12.86, 11.474, 24.209], [-11.059, 16.344, 24.209], [-13.443, 14.471, 24.209], [-15.826, 12.598, 24.209], [-14.026, 17.468, 24.209], [-16.41, 15.595, 24.209], [-18.793, 13.721, 24.209], [-16.993, 18.592, 24.209], [-19.376, 16.718, 24.209], [-21.76, 14.845, 24.209], [-19.959, 19.716, 24.209], [-22.343, 17.842, 24.209], [-24.727, 15.969, 24.209], [-22.926, 20.84, 24.209], [-7.51, 12.223, 24.209]]}, "structure_relaxed_by_DFT": {"cell_angstrom": [[4.184, 6.743, 0.0], [-17.8, 6.743, 0.0], [0.0, 0.0, 29.709]], "elements": ["O", "O", "O", "O", "O", "O", "O", "O", "O", "O", "O", "O", "Zr", "Zr", "Zr", "Zr", "Zr", "Zr", "Zr", "Zr", "Zr", "Zr", "Zr", "Zr", "O", "O", "O", "O", "O", "O", "O", "O", "O", "O", "O", "O", "O", "O", "O", "O", "O", "O", "O", "O", "O", "O", "O", "O", "Zr", "Zr", "Zr", "Zr", "Zr", "Zr", "Zr", "Zr", "Zr", "Zr", "Zr", "Zr", "O", "O", "O", "O", "O", "O", "O", "O", "O", "O", "O", "O", "O", "O", "O", "O", "O", "O", "O", "O", "O", "O", "O", "O", "Zr", "Zr", "Zr", "Zr", "Zr", "Zr", "Zr", "Zr", "Zr", "Zr", "Zr", "Zr", "O", "O", "O", "O", "O", "O", "O", "O", "O", "O", "O", "O", "Cd", "Cd", "Cd", "Cd", "Cd", "Cd", "Cd", "Cd", "Cd", "Cd", "Cd", "Cd", "Cd", "Cd", "Cd", "Cd", "Cd", "Cd", "Cd", "Cd", "Cd", "Cd", "Cd", "Cd", "Cd", "Cd", "Cd", "Cd", "Cd", "Cd", "Cd", "Cd", "Cd", "Cd", "Cd", "Cd", "Cd", "Cd", "Cd", "Cd", "Cd", "Cd", "Cd", "Cd", "Cd", "Cd", "Cd", "Cd", "Cd", "Cd", "Cd", "Cd", "Cd", "Cd", "Cd", "Cd", "Cd", "Cd", "Cd", "Cd", "Cd", "Cd", "Cd", "Cd", "Cd", "Cd", "Cd", "Cd", "Cd", "Cd", "Cd", "Cd"], "positions_angstrom": [[-7.151, 10.31, 5.5], [-14.479, 10.31, 5.5], [-4.007, 3.567, 5.5], [-11.547, 9.646, 5.769], [-1.075, 2.902, 5.769], [-4.219, 9.646, 5.769], [-13.649, 5.459, 5.839], [1.007, 5.459, 5.839], [-6.321, 5.459, 5.839], [-12.974, 13.013, 6.024], [-2.502, 6.27, 6.024], [-9.83, 6.27, 6.024], [-11.669, 5.273, 6.437], [2.987, 5.273, 6.437], [-4.341, 5.273, 6.437], [-11.223, 11.625, 6.503], [-0.751, 4.881, 6.503], [-8.079, 4.881, 6.503], [-6.126, 9.055, 6.693], [-13.454, 9.055, 6.693], [-2.982, 2.312, 6.693], [-10.111, 8.342, 6.773], [0.361, 1.599, 6.773], [-2.783, 8.342, 6.773], [-4.689, 7.441, 7.093], [-12.017, 7.441, 7.093], [-1.545, 0.697, 7.093], [-8.041, 8.318, 7.156], [-15.37, 8.318, 7.156], [-0.713, 8.318, 7.156], [-10.03, 4.116, 7.619], [-13.174, 10.86, 7.619], [-2.702, 4.116, 7.619], [-10.164, 10.214, 7.751], [0.308, 3.471, 7.751], [-7.02, 3.471, 7.751], [-15.19, 5.826, 8.326], [-0.534, 5.826, 8.326], [-7.862, 5.826, 8.326], [-12.206, 5.175, 8.499], [2.45, 5.175, 8.499], [-4.878, 5.175, 8.499], [-10.042, 7.689, 8.73], [0.43, 0.945, 8.73], [-2.714, 7.689, 8.73], [-6.108, 8.602, 8.908], [-13.436, 8.602, 8.908], [-2.964, 1.859, 8.908], [-8.02, 7.625, 9.282], [-15.348, 7.625, 9.282], [-0.692, 7.625, 9.282], [-4.595, 7.146, 9.359], [-11.923, 7.146, 9.359], [2.733, 7.146, 9.359], [-9.901, 11.188, 9.516], [0.571, 4.445, 9.516], [-6.757, 4.445, 9.516], [-6.457, 10.704, 9.658], [-13.789, 10.707, 9.653], [-3.317, 3.961, 9.652], [-8.325, 9.728, 9.989], [-15.657, 9.73, 9.985], [-5.185, 2.982, 9.988], [-11.768, 10.648, 10.175], [-1.301, 3.9, 10.17], [-8.624, 3.905, 10.183], [-13.796, 6.406, 10.379], [0.864, 6.402, 10.368], [-6.466, 6.403, 10.382], [-10.829, 5.76, 10.573], [-13.949, 12.511, 10.554], [-3.485, 5.772, 10.555], [-4.291, 8.136, 11.138], [-11.61, 8.136, 11.126], [-1.189, 1.38, 11.133], [-8.627, 7.494, 11.273], [-15.953, 7.493, 11.266], [-1.288, 7.482, 11.272], [-6.432, 9.996, 11.768], [-13.761, 9.988, 11.757], [-3.292, 3.29, 11.756], [-9.779, 10.882, 11.802], [0.675, 4.135, 11.779], [-6.634, 4.131, 11.804], [-11.701, 9.978, 12.148], [-1.228, 3.222, 12.144], [-8.544, 3.226, 12.162], [-8.341, 9.31, 12.199], [-15.684, 9.317, 12.196], [-5.18, 2.553, 12.2], [-3.213, 6.698, 12.372], [-10.566, 6.703, 12.385], [4.092, 6.705, 12.381], [-14.353, 6.297, 12.432], [0.354, 6.274, 12.42], [-7.0, 6.275, 12.437], [-12.002, 12.059, 12.78], [-1.52, 5.326, 12.813], [-8.858, 5.319, 12.776], [-12.374, 6.216, 13.041], [2.321, 6.11, 12.989], [-5.005, 6.174, 13.043], [-10.242, 8.675, 13.138], [0.22, 1.938, 13.099], [-2.863, 8.652, 13.131], [-7.354, 7.973, 13.414], [-14.736, 7.99, 13.429], [0.059, 7.988, 13.383], [-6.276, 15.515, 15.609], [-8.623, 13.596, 15.627], [-11.026, 11.765, 15.785], [-9.203, 16.641, 15.755], [-11.653, 14.763, 15.726], [-14.017, 12.884, 15.886], [-12.228, 17.768, 15.755], [-14.639, 15.885, 15.784], [-17.003, 14.026, 15.734], [-15.217, 18.877, 15.632], [-17.617, 17.009, 15.805], [-20.052, 15.134, 15.621], [-18.223, 19.973, 15.612], [-20.582, 18.101, 15.821], [-22.952, 16.247, 15.834], [-21.146, 21.118, 15.756], [-23.516, 19.234, 15.851], [-8.08, 10.621, 15.84], [-9.91, 10.31, 18.409], [-8.083, 15.184, 18.39], [-10.476, 13.338, 18.406], [-12.838, 11.449, 18.411], [-11.042, 16.321, 18.368], [-13.455, 14.482, 18.449], [-15.84, 12.566, 18.401], [-14.048, 17.454, 18.393], [-16.447, 15.56, 18.407], [-18.819, 13.68, 18.355], [-17.001, 18.557, 18.392], [-19.397, 16.671, 18.405], [-21.751, 14.801, 18.404], [-19.936, 19.68, 18.404], [-22.35, 17.822, 18.423], [-24.724, 15.926, 18.409], [-22.931, 20.824, 18.441], [-7.543, 12.201, 18.406], [-6.3, 15.452, 20.985], [-8.683, 13.579, 20.985], [-11.067, 11.706, 20.985], [-9.266, 16.576, 20.985], [-11.65, 14.703, 20.985], [-14.034, 12.83, 20.985], [-12.233, 17.7, 20.985], [-14.616, 15.827, 20.985], [-17.0, 13.954, 20.985], [-15.2, 18.824, 20.985], [-17.583, 16.951, 20.985], [-19.967, 15.078, 20.985], [-18.166, 19.948, 20.985], [-20.55, 18.075, 20.985], [-22.934, 16.202, 20.985], [-21.133, 21.072, 20.985], [-23.516, 19.199, 20.985], [-8.1, 10.582, 20.985], [-9.884, 10.332, 23.771], [-8.083, 15.203, 23.771], [-10.467, 13.329, 23.771], [-12.85, 11.456, 23.771], [-11.05, 16.326, 23.771], [-13.433, 14.453, 23.771], [-15.817, 12.58, 23.771], [-14.016, 17.45, 23.771], [-16.4, 15.577, 23.771], [-18.784, 13.704, 23.771], [-16.983, 18.574, 23.771], [-19.367, 16.701, 23.771], [-21.75, 14.828, 23.771], [-19.95, 19.698, 23.771], [-22.333, 17.825, 23.771], [-24.717, 15.952, 23.771], [-22.916, 20.822, 23.771], [-7.5, 12.206, 23.771]]}, "run_times": ["search of a film's placings with PET-MAD (180 atoms): 178 s on 16 vCPUs (AMD EPYC).", "r²SCAN+rVV10 relaxation of a slab, 5 runs (72 to 180 atoms): 152 to 1,365 s each on 16 vCPUs (AMD EPYC, Intel Xeon).", "r²SCAN+rVV10 levels of a slab (180 atoms): 319 s on 16 vCPUs (AMD EPYC)."]}